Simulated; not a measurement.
{"formula": "PdRhF6", "space_group": "P2_1/c", "property": "effective masses", "method": {"name": "r²SCAN without spin–orbit coupling or phonons, as the bare bands' conductivity masses, averaged over each edge's carriers at 300 K", "program": "The DFT code and BoltzTraP2 26.3.1"}, "notes": ["A carrier's mass is the harmonic mean over directions.", "The distance to the next band is the least at one k-point, among the states within 0.1 eV of the edge.", "The moments are held in their order, which a real crystal may have lost at 300 K. Another order, even of nearly the same energy, can halve or double a heavy mass.", "Values are capped at 50 mₑ. A heavier mass is only rough, and the interpolation's noise can make it far too light.", "Coordinates of k are in the reciprocal axes of the conventional cell.", "The remaining notes are on the crystal's structure and ground state.", "r²SCAN can choose the wrong magnetic order, or give one to a crystal that really has none."], "caution": "Some of these results are doubtful; see the notes after them.", "structure": {"cell": {"a": 4.931, "b": 5.336, "c": 9.026, "beta": 122.28}, "sites": [["Pd", "2a", 0, 0, 0], ["Rh", "2d", 0.5, 0, 0.5], ["F", "4e", 0.0988, 0.1765, 0.4271], ["F", "4e", 0.2634, 0.6838, 0.4243], ["F", "4e", 0.4136, 0.0509, 0.2642]], "relaxed_in": "r²SCAN", "starting_structure": "a calculated one from the Alexandria database"}, "values": {"electron_mass_mₑ": 10, "electron_masses_by_direction_mₑ": {"along b": 5.8, "along a": 8.8, "normal to the ab plane": "over 50"}, "electron_density_of_states_mass_mₑ": 10, "effective_density_of_conduction_states_at_300_K_per_cm3": 8.4e+20, "conduction_bottom_at": "zone-boundary point k = (0, 0.5, 0)", "distance_to_the_next_conduction_band_of_its_spin_eV": 0.51, "hole_mass_mₑ": 5.7, "hole_masses_by_direction_mₑ": {"normal to the ab plane": 3.6, "along b": 7.1, "along a": 9.1}, "hole_density_of_states_mass_mₑ": 8.0, "effective_density_of_valence_states_at_300_K_per_cm3": 5.7e+20, "valence_top_at": "zone-boundary point k = (0.5, 0.5, −0.5)", "distance_to_the_next_valence_band_of_its_spin_eV": 0.04}, "ground_state": {"method": "r²SCAN", "program": "dft", "energy_above_hull_meV_per_atom": 25, "magnetic_order": "antiferromagnetic"}, "notes_on_the_results": {"notes": ["Electrons, whose edge lies at the zone-boundary point k = (0, 0.5, 0): 5.81 mₑ along b, 8.76 along a and 750 normal to the ab plane, with a harmonic mean of 10.4. Their density-of-states mass, with all bands and valleys, is 10.4 mₑ. At the edge's own wavevector, the next band of its spin lies 0.85 eV higher. Among the states within 0.1 eV of the edge, that vertical distance falls to about 0.51 eV.", "HSE06 puts the conduction bottom at Γ, so the electrons' masses may differ from these.", "The gap of these bands, 0.33 eV, is well under HSE06's, 1.68, so their edges may be other states than the real ones, or have other shapes.", "The remaining notes are on the crystal's structure and ground state.", "Another structure of this formula, one built by analogy with a form of NiRhF₆, in space group R-3, lies 10 meV per atom below the crystal.", "Without a U, the gap in r²SCAN of a compound with moments on an open d shell can be several times too narrow."], "on_the_method": {"known_error": "We have no test on magnets or on bands as narrow as its electrons' and holes', whose masses depend strongly on the functional, and whose real carriers often hop as small polarons."}}, "run_times": {"this_property": ["r²SCAN single point with band energies, 5 runs (16 atoms, 200 k-points, spin-polarised): from 20 s (bands at 28 k-points) to 43 s (bands at 320 k-points) on 16 vCPUs (AMD EPYC), summing to 2.9 min.", "BoltzTraP2, band interpolation and Boltzmann transport (16 atoms, 12 bands, 428 irreducible k-points): 11 s on 4 vCPUs (Intel Xeon).", "Together these used 47 vCPU-minutes."]}}